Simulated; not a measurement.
{"formula": "C18H18BNO", "space_group": "P-1", "property": "electric field gradients and quadrupole couplings", "method": {"name": "r²SCAN+rVV10", "program": "dft", "known_error": "In our tests on 74 crystals, 83 quadrupole couplings of various elements lay typically 10% from the measured ones, and within 25% four times in five, though small ones can be far off."}, "notes": ["The gradients are for atoms at rest. Vzz is the tensor's principal value of largest size. A coupling is the size of eQVzz/h, for the isotope's tabulated quadrupole moment Q (Stone, IAEA, INDC(NDS)-0833, 2021). A site's number counts its element's sites in the structure's order.", "Our tests had no ²H, and no ¹⁴N in a molecule. Where water or a CH₃, NH₃ or NH₄ group turns, a measured coupling is an average, and can be far smaller.", "The remaining notes are on the crystal's structure and ground state.", "In a crystal of molecules, the gap in r²SCAN+rVV10 was typically 35 to 45% narrower than by G₀W₀ in our tests."], "caution": "Some of these results are doubtful; see the notes after them.", "structure": {"cell": {"a": 7.685, "b": 7.619, "c": 12.604, "alpha": 73.72, "beta": 75.58, "gamma": 76.81}, "sites": [["C", "2i", -0.0045, 0.0928, 0.3333], ["C", "2i", 0.0541, 0.0149, 0.8177], ["C", "2i", 0.0925, 0.0132, 0.7045], ["C", "2i", 0.0724, 0.0894, 0.106], ["C", "2i", 0.12, 0.1968, 0.2571], ["C", "2i", 0.1601, 0.1962, 0.1419], ["C", "2i", 0.1735, 0.5141, 0.2113], ["C", "2i", 0.1806, 0.3235, 0.4109], ["C", "2i", 0.2123, 0.527, 0.1007], ["C", "2i", 0.223, 0.3216, 0.287], ["C", "2i", 0.2427, 0.4457, 0.8718], ["C", "2i", 0.2734, 0.4491, 0.7595], ["C", "2i", 0.3953, 0.7703, 0.4466], ["C", "2i", 0.4244, 0.3332, 0.7133], ["C", "2i", 0.4253, 0.2536, 0.2443], ["C", "2i", 0.4616, 0.7843, 0.2161], ["C", "2i", 0.4765, 0.2543, 0.1352], ["C", "2i", 0.498, 0.2212, 0.8958], ["H", "2i", 0.0354, 0.9061, 0.578], ["H", "2i", 0.0364, 0.3749, 0.44], ["H", "2i", 0.1214, 0.099, 0.846], ["H", "2i", 0.1016, 0.0863, 0.0175], ["H", "2i", 0.11, 0.6279, 0.2518], ["H", "2i", 0.1269, 0.5339, 0.9099], ["H", "2i", 0.19, 0.095, 0.6457], ["H", "2i", 0.1787, 0.6589, 0.0418], ["H", "2i", 0.1806, 0.5409, 0.7079], ["H", "2i", 0.2149, 0.185, 0.4637], ["H", "2i", 0.2601, 0.4135, 0.4255], ["H", "2i", 0.27, 0.7359, 0.4375], ["H", "2i", 0.3431, 0.8794, 0.2449], ["H", "2i", 0.4006, 0.7402, 0.5354], ["H", "2i", 0.4, 0.9169, 0.4069], ["H", "2i", 0.3815, 0.7925, 0.8996], ["H", "2i", 0.416, 0.8666, 0.0472], ["H", "2i", 0.4836, 0.7895, 0.6959], ["B", "2i", 0.3079, 0.3301, 0.0698], ["O", "2i", 0.4481, 0.344, 0.6027], ["N", "2i", 0.3536, 0.3336, 0.9403]], "relaxed_in": "r²SCAN+rVV10", "starting_structure": "a measured one from the Crystallography Open Database"}, "values": {"sites": {"C1": {"Vzz_1e21_V_per_m2": 2.34, "asymmetry": 0.27}, "C2": {"Vzz_1e21_V_per_m2": 2.73, "asymmetry": 0.23}, "C3": {"Vzz_1e21_V_per_m2": 2.51, "asymmetry": 0.27}, "C4": {"Vzz_1e21_V_per_m2": 2.46, "asymmetry": 0.26}, "C5": {"Vzz_1e21_V_per_m2": 2.69, "asymmetry": 0.49}, "C6": {"Vzz_1e21_V_per_m2": 3.96, "asymmetry": 0.4}, "C7": {"Vzz_1e21_V_per_m2": -2.19, "asymmetry": 0.64}, "C8": {"Vzz_1e21_V_per_m2": 0.21, "asymmetry": 0.72}, "C9": {"Vzz_1e21_V_per_m2": 3.19, "asymmetry": 0.64}, "C10": {"Vzz_1e21_V_per_m2": 0.37, "asymmetry": 0.44}, "C11": {"Vzz_1e21_V_per_m2": -3.08, "asymmetry": 0.87}, "C12": {"Vzz_1e21_V_per_m2": 2.18, "asymmetry": 0.25}, "C13": {"Vzz_1e21_V_per_m2": 4.68, "asymmetry": 0.08}, "C14": {"Vzz_1e21_V_per_m2": -3.87, "asymmetry": 0.22}, "C15": {"Vzz_1e21_V_per_m2": -2.13, "asymmetry": 0.49}, "C16": {"Vzz_1e21_V_per_m2": 2.12, "asymmetry": 0.34}, "C17": {"Vzz_1e21_V_per_m2": 3.4, "asymmetry": 0.58}, "C18": {"Vzz_1e21_V_per_m2": -2.96, "asymmetry": 0.96}, "H1": {"Vzz_1e21_V_per_m2": 2.9, "asymmetry": 0.06, "isotope": "2H", "quadrupole_coupling_size_MHz": 0.2, "highest_NQR_line_MHz": 0.153}, "H2": {"Vzz_1e21_V_per_m2": 2.8, "asymmetry": 0.02, "isotope": "2H", "quadrupole_coupling_size_MHz": 0.193, "highest_NQR_line_MHz": 0.146}, "H3": {"Vzz_1e21_V_per_m2": 2.91, "asymmetry": 0.07, "isotope": "2H", "quadrupole_coupling_size_MHz": 0.201, "highest_NQR_line_MHz": 0.154}, "H4": {"Vzz_1e21_V_per_m2": 2.89, "asymmetry": 0.07, "isotope": "2H", "quadrupole_coupling_size_MHz": 0.2, "highest_NQR_line_MHz": 0.153}, "H5": {"Vzz_1e21_V_per_m2": 2.87, "asymmetry": 0.06, "isotope": "2H", "quadrupole_coupling_size_MHz": 0.198, "highest_NQR_line_MHz": 0.152}, "H6": {"Vzz_1e21_V_per_m2": 2.81, "asymmetry": 0.08, "isotope": "2H", "quadrupole_coupling_size_MHz": 0.194, "highest_NQR_line_MHz": 0.149}, "H7": {"Vzz_1e21_V_per_m2": 2.91, "asymmetry": 0.07, "isotope": "2H", "quadrupole_coupling_size_MHz": 0.201, "highest_NQR_line_MHz": 0.154}, "H8": {"Vzz_1e21_V_per_m2": 2.92, "asymmetry": 0.02, "isotope": "2H", "quadrupole_coupling_size_MHz": 0.202, "highest_NQR_line_MHz": 0.152}, "H9": {"Vzz_1e21_V_per_m2": 2.9, "asymmetry": 0.06, "isotope": "2H", "quadrupole_coupling_size_MHz": 0.2, "highest_NQR_line_MHz": 0.154}, "H10": {"Vzz_1e21_V_per_m2": 2.83, "asymmetry": 0.02, "isotope": "2H", "quadrupole_coupling_size_MHz": 0.196, "highest_NQR_line_MHz": 0.148}, "H11": {"Vzz_1e21_V_per_m2": 2.8, "asymmetry": 0.01, "isotope": "2H", "quadrupole_coupling_size_MHz": 0.194, "highest_NQR_line_MHz": 0.146}, "H12": {"Vzz_1e21_V_per_m2": 2.68, "asymmetry": 0.09, "isotope": "2H", "quadrupole_coupling_size_MHz": 0.185, "highest_NQR_line_MHz": 0.143}, "H13": {"Vzz_1e21_V_per_m2": 2.85, "asymmetry": 0.09, "isotope": "2H", "quadrupole_coupling_size_MHz": 0.197, "highest_NQR_line_MHz": 0.152}, "H14": {"Vzz_1e21_V_per_m2": 2.79, "asymmetry": 0.09, "isotope": "2H", "quadrupole_coupling_size_MHz": 0.193, "highest_NQR_line_MHz": 0.149}, "H15": {"Vzz_1e21_V_per_m2": 2.67, "asymmetry": 0.09, "isotope": "2H", "quadrupole_coupling_size_MHz": 0.184, "highest_NQR_line_MHz": 0.142}, "H16": {"Vzz_1e21_V_per_m2": 2.94, "asymmetry": 0.02, "isotope": "2H", "quadrupole_coupling_size_MHz": 0.203, "highest_NQR_line_MHz": 0.153}, "H17": {"Vzz_1e21_V_per_m2": 2.85, "asymmetry": 0.07, "isotope": "2H", "quadrupole_coupling_size_MHz": 0.197, "highest_NQR_line_MHz": 0.151}, "H18": {"Vzz_1e21_V_per_m2": 2.91, "asymmetry": 0.06, "isotope": "2H", "quadrupole_coupling_size_MHz": 0.201, "highest_NQR_line_MHz": 0.154}, "B": {"Vzz_1e21_V_per_m2": 1.46, "asymmetry": 0.11, "Vzz_axis": "towards a neighbouring N", "isotope": "11B", "quadrupole_coupling_size_MHz": 1.43, "highest_NQR_line_MHz": 0.717}, "O": {"Vzz_1e21_V_per_m2": 16.9, "asymmetry": 0.6, "isotope": "17O", "quadrupole_coupling_size_MHz": 10.4, "highest_NQR_line_MHz": 2.95}, "N": {"Vzz_1e21_V_per_m2": -3.04, "asymmetry": 0.78, "isotope": "14N", "quadrupole_coupling_size_MHz": 1.5, "highest_NQR_line_MHz": 1.42}}}, "ground_state": {"method": "r²SCAN+rVV10", "program": "dft", "energy_above_hull_meV_per_atom": 253, "magnetic_order": "none"}, "notes_on_the_results": {"notes": ["By Löwdin's projections, B's p orbital along the axis of Vzz holds 0.60 electrons, and the two across it 0.81 each on average. These counts move charge from anions to cations, so they compare only between sites with like neighbours, and to about 0.03 electron. In our tests such counts followed large changes of a gradient, but not always those of about 10%.", "Where the asymmetry is near 1, Vzz's sign and axis say little.", "The remaining notes are on the crystal's structure and ground state.", "Its volume ends 6% smaller than in the measured structure from which it began. The calculation leaves out thermal and zero-point expansion."]}, "run_times": {"this_property": ["r²SCAN+rVV10 single point with electric field gradients (78 atoms, 75 k-points): 18 s on 16 vCPUs (AMD EPYC).", "r²SCAN+rVV10 single point (78 atoms, 75 k-points): 64 s on 16 vCPUs (AMD EPYC).", "Together these used 22 vCPU-minutes."]}}